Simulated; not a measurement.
{"formula": "NaNiAsO4", "space_group": "R-3", "property": "orbital make-up of the electronic states", "method": {"name": "r²SCAN+U (U = 2.4 eV on Ni), with Löwdin's projections of the states", "program": "our DFT code", "known_error": "In our tests on eleven compounds of Cr to Ni, VASP's U, which acts on other orbitals than our DFT code's, gave the d states 1 to 9 points more of the valence edge, in one made the lowest empty state another band's, and moved the d states' centre up by up to 0.4 eV and the anion's p down by up to 0.6 in the five where those were compared, while another choice of orbitals often changes a share by 10 to 60% of itself."}, "notes": ["Our DFT code projects the states on free atoms' orbitals, made orthogonal by Löwdin's method, and our own script averages over energy, so counts and shares are approximate.", "A shell's centre is the mean energy of the middle 80% of its filled states, over all its element's atoms, and its marks are the means around their 10% and 90% points. Its count includes its share of the bonds, so a formally empty shell has one too.", "What a shell has below the lowest energy that is counted, as in the 2s bands of N, O and F, is left out, so its count can be short.", "Energies are from the valence-band top, and states are counted down to −12 eV, or −17 for As 4s. A shell may have gaps between its marks, so its centre is a mean and needn't be a level. Weight in a distant band can pull a mark far out, and the centre too.", "The U lowers the filled states of the shell that it acts on and raises the empty ones, so these figures depend on its size.", "The shares of the highest filled and the lowest empty state are means over any states that are degenerate with them. Those within 0.3 eV can differ, since a flatter band nearby can outweigh that state.", "The remaining notes are on the crystal's structure and ground state.", "In our tests on oxides of divalent Mn or Ni, the gap in r²SCAN with a U was mostly too narrow, by up to 1.8 eV.", "r²SCAN+U can choose the wrong magnetic order, or give one to a crystal that really has none."], "caution": "Some of these results are doubtful; see the notes after them.", "values": {"filled_shells": {"Ni 3d": {"electrons_per_atom": 8.2, "centre_eV": -2.24, "lower_mark_eV": -4.9, "upper_mark_eV": -0.5}, "As 4s": {"electrons_per_atom": 0.5, "centre_eV": -8.71, "lower_mark_eV": -9.0, "upper_mark_eV": -6.4}, "As 4p": {"electrons_per_atom": 1.2, "centre_eV": -4.83, "lower_mark_eV": -6.3, "upper_mark_eV": -2.1}, "O 2p": {"electrons_per_atom": 5.1, "centre_eV": -2.64, "lower_mark_eV": -6.2, "upper_mark_eV": -0.5}}, "shares_within_0.3_eV_of_the_valence_band_top_percent": {"O 2p": 72, "Ni 3d": 25, "the rest": 2}, "shares_within_0.3_eV_of_the_conduction_band_bottom_percent": {"O 2p": 15, "As 4s": 13, "Ni 3d": 1, "As 4p": 1, "the rest": 69}, "shares_of_the_highest_filled_state_percent": {"O 2p": 73, "Ni 3d": 25, "the rest": 1}, "shares_of_the_lowest_empty_state_percent": {"As 4s": 13, "O 2p": 13, "the rest": 74}}, "structure": {"cell": {"a": 4.955, "c": 26.396}, "sites": [["Na", "6c", 0, 0, 0.2129], ["Ni", "6c", 0, 0, 0.3357], ["As", "6c", 0, 0, 0.0664], ["O", "6c", 0, 0, 0.129], ["O", "18f", -0.0007, 0.3434, 0.3791]], "relaxed_in": "r²SCAN+U (U = 2.4 eV on Ni)", "starting_structure": "a calculated one from the Materials Project"}, "ground_state": {"method": "r²SCAN+U", "program": "our DFT code", "energy_above_hull_meV_per_atom": 0, "magnetic_order": "antiferromagnetic"}, "notes_on_the_results": {"notes": ["The rest of the states lies in shells that aren't named, such as most elements' outer s, or in no orbital, as between the atoms. At the conduction-band bottom it is so large that the named shells are a poor description. Most metals' empty p shells aren't projected on, so their neighbours' counts and shares take in part of that weight."]}, "run_times": {"this_property": ["Our DFT code, r²SCAN+U single point with density of states (28 atoms, 54 k-points, 588-point k-mesh for the density of states, spin-polarised): 1.9 min on 16 vCPUs (AMD EPYC)."]}}